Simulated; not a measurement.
{"formula": "BaB2S4", "space_group": "R-3", "property": "effective masses", "method": {"name": "r²SCAN+rVV10 without spin–orbit coupling or phonons, as the bare bands' conductivity masses, averaged over each edge's carriers at 300 K", "program": "The DFT code and BoltzTraP2 26.3.1", "known_error": "In our tests against HSE06 with spin–orbit coupling, r²SCAN's mean masses were 8% off for the electrons of 12 semiconductors and 13% off for the holes of nine, which were mostly too light."}, "notes": ["A carrier's mass is the harmonic mean over directions.", "The distance to the next band is the least at one k-point, among the states within 0.1 eV of the edge.", "Coordinates of k are in the reciprocal axes of the conventional cell.", "The remaining notes are on the crystal's structure and ground state.", "The gap in r²SCAN+rVV10 is typically 20 to 30% too narrow, by our tests."], "caution": "The crystal's structure or ground state is in some doubt; see the notes after the results.", "values": {"electron_mass_mₑ": 1.7, "electron_masses_by_direction_mₑ": {"in the ab plane": 1.7, "along c": 1.8}, "electron_density_of_states_mass_mₑ": 4.8, "effective_density_of_conduction_states_at_300_K_per_cm3": 2.6e+20, "conduction_bottom_at": "zone-boundary point k = (0, 0.5, 1)", "distance_to_the_next_conduction_band_eV": 0.0, "hole_mass_mₑ": 2.0, "hole_masses_by_direction_mₑ": {"in the ab plane": 1.4, "along c": 14}, "hole_density_of_states_mass_mₑ": 6.1, "effective_density_of_valence_states_at_300_K_per_cm3": 3.8e+20, "valence_top_at": "near k = (0.63, −0.35, 0.47)", "distance_to_the_next_valence_band_eV": 0.02}, "structure": {"cell": {"a": 8.825, "c": 22.445}, "sites": [["Ba", "3a", 0, 0, 0], ["Ba", "6c", 0, 0, 0.1998], ["B", "18f", 0.0328, 0.2133, 0.5806], ["S", "18f", 0.0347, 0.2274, 0.415], ["S", "18f", 0.0357, 0.2775, 0.9052]], "relaxed_in": "r²SCAN+rVV10", "starting_structure": "a guess, made by putting other elements into another crystal's structure, and relaxing or resizing it with learned potentials"}, "ground_state": {"method": "r²SCAN+rVV10", "program": "dft", "energy_above_hull_meV_per_atom": 34, "magnetic_order": "none"}, "notes_on_the_results": {"notes": ["The remaining notes are on the crystal's structure and ground state.", "The crystal lies 34 meV per atom above another structure of this formula, a measured one (COD 1510637) in space group Cc."]}, "run_times": {"this_property": ["r²SCAN+rVV10 single point with band energies, 6 runs (21 atoms, 25 k-points): from 7 s (bands at 23 k-points) to 36 s (bands at 320 k-points) on 16 vCPUs, summing to 2.1 min.", "r²SCAN+rVV10 single point with band energies (21 atoms, 25 k-points, bands at 1 k-point): 11 s on 4 vCPUs (AMD EPYC).", "BoltzTraP2, band interpolation and Boltzmann transport (21 atoms, 10 bands, 455 irreducible k-points): 17 s on 4 vCPUs (AMD EPYC).", "Together these used 35 vCPU-minutes."]}}